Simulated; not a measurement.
{"formula": "(NH4)2SeBr6", "space_group": "Fm-3m", "property": "effective masses", "method": {"name": "r²SCAN+rVV10 without spin–orbit coupling or phonons, as the bare bands' conductivity masses, averaged over each edge's carriers at 300 K", "program": "The DFT code and BoltzTraP2 26.3.1", "known_error": "We have no test on crystals of molecules, whose masses depend strongly on the functional, and whose real carriers often hop as small polarons."}, "notes": ["The distance to the next band is the least at one k-point, among the states within 0.1 eV of the edge.", "Spin–orbit coupling splits a degenerate valence top, and in our tests on nine cubic crystals made the holes' density-of-states mass 1.8 times lighter."], "caution": "Some of these results are doubtful; see the notes after them.", "structure": {"cell": {"a": 10.397}, "sites": [["N", "8c", 0.25, 0.25, 0.25], ["H", "32f", 0.307, 0.307, 0.307], ["Se", "4a", 0, 0, 0], ["Br", "24e", 0.2479, 0, 0]], "relaxed_in": "r²SCAN+rVV10", "starting_structure": "a calculated one from the Open Quantum Materials Database"}, "values": {"electron_mass_mₑ": 0.34, "electron_density_of_states_mass_mₑ": 0.85, "effective_density_of_conduction_states_at_300_K_per_cm3": 2e+19, "conduction_bottom_at": "L", "distance_to_the_next_conduction_band_eV": 1.35, "hole_mass_mₑ": 1.4, "hole_density_of_states_mass_mₑ": 6.2, "effective_density_of_valence_states_at_300_K_per_cm3": 3.9e+20, "valence_top_at": "Γ", "distance_to_the_next_valence_band_eV": 0.0}, "ground_state": {"method": "r²SCAN+rVV10", "program": "dft", "energy_above_hull_meV_per_atom": 0, "magnetic_order": "none"}, "notes_on_the_results": {"notes": ["Three bands meet at the valence top, to within 5 meV.", "HSE06 puts the valence top at W, so the holes' masses may differ from these.", "The remaining notes are on the crystal's structure and ground state.", "In our tests on crystals of molecules, so narrow a gap in r²SCAN+rVV10 was typically 25 to 40% narrower than HSE06's, which may itself be too narrow."]}, "run_times": {"this_property": ["r²SCAN+rVV10 single point with band energies (17 atoms, 3×3×3 k-mesh, bands at 16 k-points): 8 s on 4 vCPUs (Intel Xeon).", "r²SCAN+rVV10 single point with band energies, 5 runs (17 atoms, 3×3×3 k-mesh): from 5 s (bands at 96 k-points) to 22 s (bands at 320 k-points) on 16 vCPUs (Intel Xeon), summing to 65 s.", "BoltzTraP2, band interpolation and Boltzmann transport (17 atoms, 5 bands, 399 irreducible k-points): 6 s on 4 vCPUs (AMD EPYC).", "Together these used 18 vCPU-minutes."]}}